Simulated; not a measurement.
{"formula": "MgFeCoP2", "space_group": "I-4m2", "property": "magnetic ground state among collinear orders", "method": {"name": "r²SCAN", "program": "dft", "known_error": "On metals of V to Ni other than oxides and halides in our tests, it told rightly whether a magnet has a net moment or is an antiferromagnet in 82 of 96, made strong magnets' net moments 14% too large on average, and gave moments to 13 of 22 that have no magnetic order. Its competing phases and elements may have used any of our builds. Put on one zero, their energies agreed within 0.13 meV per atom in nine of ten, but about one magnetic run in fifty ended in another state."}, "notes": ["r²SCAN puts the magnetic metals Cr, Fe and Co too low in energy beside many of their compounds, so one that has been made can seem unstable, most of all where that element is among its competing phases."], "structure": {"cell": {"a": 3.722, "c": 9.061}, "sites": [["Mg", "2a", 0, 0, 0], ["Fe", "2c", 0, 0.5, 0.25], ["Co", "2d", 0, 0.5, 0.75], ["P", "4e", 0, 0, 0.3763]], "relaxed_in": "r²SCAN", "starting_structure": "a calculated one from the Alexandria database"}, "values": {"magnetic_order": "none", "kind_of_order_is_decided_in_this_method": true, "net_moment_μB_per_formula_unit": 0.0}, "ground_state": {"method": "r²SCAN", "program": "dft", "energy_above_hull_meV_per_atom": 59}, "notes_on_the_results": {"notes": ["No lower state came from starting with parallel or opposed spins."]}}